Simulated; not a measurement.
{"series": "The residual resistivity of metals with In on sites of the host, about 25 for each 100 of all the crystal's sites", "what_changes": "the host", "about": "These values are gathered from the members' own records, and the series may have further members that aren't given here. A pair of members is compared in the methods that have both. The methods disagree on it if two put it in opposite orders, each by more than any stated margin, and it's otherwise too close to tell if one is within that margin. Signs are counted likewise. A percentage is null where the mean size is within the margin. Agreement between methods doesn't show that they're right.", "quantities": [{"quantity": "the residual resistivity, in µΩ·cm", "methods_and_checks": ["The Kubo–Greenwood formula on plane-wave DFT in VASP, with our own extrapolation from an added scattering rate η to none, in three random supercells of about 200 sites, with their atoms at rest after relaxations by a learned potential and then PBEsol. The cells' scatter leaves a value unsure by several per cent or more, in all the methods alike, so close members' order is unsure. We didn't calculate whether a crystal would hold so much disorder. We compared about 680 of our results with about 3 defects for each 100 sites, in PBEsol, with the dilute limit by another method and program, which they needn't match exactly. In hosts with ample carriers, about 530 defects with no spin gave a median of 0.99 times that limit, with four fifths between 0.78 and 1.22 times, and all between 0.3 and 2.5. Another 70 weak scatterers, whose limit is under 5 µΩ·cm, gave 0.8 to 2.3 times, and 34 that were run with spin 0.2 to 1.9. In semimetals and other hosts with few carriers, 46 gave 0.1 to 3.3 times. That leaves out the cases that we call unresolved and ten whose guests lay in another place, and no larger amount was compared. The functionals share these errors, so their spread is no bound on them. This method narrowly passed its lab check on crystals. r²SCAN (or PBEsol, for three with moments) was off by a factor of 1.32 on average, where our limit for passing is 1.35, against the measured residual resistivities of 21 crystals with 2 to 26% of vacancies or solutes. It gave 0.6 to 1.3 times the measured value, but 3.5 times for one nitride whose perfect crystal is unstable. It put in the right order all ten pairs that differ only in amount, and whose measured values differ by over 20%. None had interstitials or exchanged atoms, and none was of NiAl, TiN, Ru, Mo, Rh or Ir."], "members": [{"member": "Cu (fcc), with 25.0 for each 100 of all its sites", "note": "In the relaxation up to 56% of a cell's atoms on sites moved by over 0.6 Å, so the lattice has partly rebuilt itself, and the name says only how it began. A cell changed its shape by 14%, which a film's surroundings might not allow.", "r²SCAN": 22.9, "PBEsol": 21.8, "LDA": 21.4}, {"member": "Al (fcc), with 25.0 for each 100 of all its sites", "note": "A cell changed its shape by 5%, which a film's surroundings might not allow.", "r²SCAN": 5.7, "PBEsol": 5.3, "LDA": 5.4}], "agreement": {"margin": 2.0, "all methods": {"on_each_member's_sign": {"agree": 2, "disagree": 0}, "on_each_pair's_order": {"agree": 1, "disagree": 0}}, "PBEsol against r²SCAN": {"on_each_member's_sign": {"agree": 2, "disagree": 0}, "on_each_pair's_order": {"agree": 1, "disagree": 0}, "mean_difference": -0.75, "mean_absolute_difference_as_percent_of_the_mean_size": 5.2, "mean_absolute_difference_in_changes_between_members_as_percent_of_their_mean_size": 4.1}, "LDA against r²SCAN": {"on_each_member's_sign": {"agree": 2, "disagree": 0}, "on_each_pair's_order": {"agree": 1, "disagree": 0}, "mean_difference": -0.9, "mean_absolute_difference_as_percent_of_the_mean_size": 6.3, "mean_absolute_difference_in_changes_between_members_as_percent_of_their_mean_size": 7.0}}}]}